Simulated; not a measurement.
{"material": "ZrO2 with Ge on 6.25% of the cation sites, with the dopants in quasi-random arrangement 2, stress-free", "series": ["ZrO2 with 2 Ge on cation sites, in a cell of 32 formula units, stress-free: the dopants' arrangement changes", "ZrO2 with 2 X on cation sites, in a cell of 32 formula units, with the dopants in quasi-random arrangement 2, stress-free: the element X changes", "ZrO2 with n Ge on cation sites, in a cell of 32 formula units, with the dopants in quasi-random arrangement 2, stress-free: the number n changes"], "method": "Plane-wave PAW DFT in our DFT code, with static nuclei, in a neutral periodic cell of 32 formula units, Zr30Ge2O64. Structures were searched with the learned potential PET-MAD, which also proposed the steps, and relaxed on r²SCAN+rVV10's forces at the k-point (¼, ¼, ¼). Values in r²SCAN, PBEsol and LDA are each relaxed again in that functional, on its own lattice, and HSE06's are single points on the r²SCAN+rVV10 structures. Energies, gaps and charges are taken on four k-points that include Γ, after a search for lower electronic states, which also tries spin in the main method, and in the others if the gap is narrow. A gap is between the last filled and the first empty level there, a defect's included. The smooth cutoff is centred at 570 eV, or 510 eV in HSE06. The cell's edges are free and its angles held. The polar phase's long axis is a, its polar and spacer layers alternate along b, and its polar axis is c. Space groups are those of the pure oxides. The starting state was tested for a plateau by relaxing its atoms further, towards 0.001 eV/Å, and then its cell if they moved, and any fall of over 0.5 meV per formula unit was kept. The reversed states and any minimum on a route weren't tested so. The cations are in one fixed quasi-random arrangement. Coordinations are Hoppe's effective ones, with their weighted bond lengths. The dopants' and vacancies' sites aren't searched again in the reversed state, so it can differ in energy. Uniform reversal is a climbing elastic band on which the rows of anions along c are held in step, as is the ions' net shift along a and b. The atoms are otherwise free. A barrier is its top over the starting state. That top wasn't tested for a second unstable direction, so a lower way may lie beside it. The polarisation is half the charge that a reversal moves along c, by Berry phases. Those phases, and the images' and the reversed state's energies, are at (¼, ¼, ¼). The steepest slope is the field along c at which the band's own path would run downhill throughout. Nothing is relaxed in a field, so it only estimates the intrinsic coercive field. Real films switch by nuclei and moving walls, at lower fields. The free path holds no atoms, and its barrier depends on the cell's size. It was searched with PET-MAD, on which its way between the saddles rests. The other methods have only the saddle that is highest in the main one.", "known_errors": ["The checks against measurements give mean differences, for r²SCAN+rVV10 unless another method is named. Our marks were set beforehand. A value's is in brackets, and changes between compositions or stresses have to be within 50% of their size, with 80% going the right way.", "The polarisation by the tetragonal route, against spontaneous ones inferred from Y-doped HfO2 films: 12% off on 3 values (mark 20%). This met our marks.", "That polarisation, against √3 times the remanent one of (111) HfO2 films with Ce, Y or Zr: 2.1 times as large on 5 values (mark 20%); the changes are 46% off; 2 of 2 go the right way. This missed our marks. A remanent value counts only the part of a film that is polar and switches.", "The steepest slope of a uniform reversal's energy against its polarisation, on the route where it's least, against the coercive fields along c of (111) HfO2 films with Ce, Y or Zr: 7.7 times as large on 5 values (mark 50%). This missed our marks. Films switch by nuclei and moving walls.", "Barriers have no measured values. Other dopants weren't checked, nor the effects of vacancies or strain.", "VASP's r²SCAN+rVV10 differs by 4% on 22 barriers (of 74 meV per formula unit on average).", "In undoped crystals, on 24 barriers (of 106 meV per formula unit on average), the differences from the RPA are 5% for r²SCAN+rVV10, 7% for r²SCAN, 5% for PBEsol, 9% for LDA and 12% for HSE06.", "The free path is searched twice, the second time harder, and the lower sound one is kept. ", "Our DFT code warns that the Berry phases' mesh is coarse, but 2×2×4 k-points changed 15 polarisations by 0.3% at most.", "Another quasi-random arrangement of the dopants changed 48 uniform barriers by 11% on average, and 37 meV per formula unit at most."], "starting_state": {"r²SCAN+rVV10": {"a_b_c_A": [5.291, 5.037, 5.07], "volume_per_cation_site_A3": 33.78, "by_element": {"Ge": {"coordination": 5.8, "bond_A": 1.935, "bader_charge_e": 2.51}, "Zr": {"coordination": 6.5, "bond_A": 2.137, "bader_charge_e": 2.69}, "O": {"coordination": 3.2, "bond_A": 2.118, "bader_charge_e": -1.34}}, "mean_anion_shifts_from_fluorite_A": {"tetragonal_along_a": 0.382, "polar_along_c": 0.239, "antipolar_along_c": 0.27}}, "gap_eV": {"r²SCAN+rVV10": 4.11, "HSE06": 5.24}}, "uniform_reversal": {"by the tetragonal structure": {"motion": "The threefold oxygens go back through their fluorite sites, and the same layers end polar.", "barrier_meV_per_formula_unit": {"r²SCAN+rVV10": 25.8, "r²SCAN": 27.5, "PBEsol": 26.9, "LDA": 24.8, "HSE06": 29.8}, "HSE06_along_the_band": {"about": "The r²SCAN+rVV10 top is image 8, where the start is 0. HSE06 was run on each inner image whose r²SCAN+rVV10 energy over the start is positive and exceeds 80% of HSE06's at that top, and its highest counts as its top. Its own path wasn't relaxed.", "energy_by_image_meV_per_formula_unit": {"3": 22.8, "4": 26.5, "5": 26.1, "6": 29.8, "7": 26.2, "8": 26.8, "9": 23.0}}, "polarisation_uC_per_cm2": {"r²SCAN+rVV10": 44.0, "r²SCAN": 41.2, "PBEsol": 45.3, "LDA": 48.2}, "steepest_slope_as_a_field_there_and_back_MV_per_cm": {"r²SCAN+rVV10": [7.7, 7.7], "r²SCAN": [7.3, 7.3], "PBEsol": [8.4, 8.5], "LDA": [7.7, 7.8]}, "reversed_state's_energy_meV_per_formula_unit": {"r²SCAN+rVV10": 0.0, "r²SCAN": 0.0, "PBEsol": 0.0, "LDA": 0.0}, "r²SCAN+rVV10": {"band": "It began as a straight one by the undistorted tetragonal structure, since a band by way of the relaxed tetragonal minimum was higher.", "anions'_mean_travel_against_the_cations_A": 0.478, "effective_charge_of_an_anion_over_that_travel_e": -1.94, "images": {"charge_switched_uC_per_cm2": [0.0, 6.5, 13.3, 20.7, 27.2, 44.3, 44.1, 44.2, 60.7, 67.2, 74.6, 81.4, 88.0], "energy_meV_per_formula_unit": [0.0, 5.3, 16.1, 23.9, 25.8, 21.9, 25.2, 21.9, 25.9, 24.1, 16.2, 5.3, 0.0], "largest_force_left_eV_per_A": 0.06}}, "top": {"r²SCAN+rVV10": {"a_b_c_A": [5.261, 5.069, 5.068], "volume_per_cation_site_A3": 33.79, "by_element": {"Ge": {"coordination": 5.4, "bond_A": 1.914, "bader_charge_e": 2.5}, "Zr": {"coordination": 6.2, "bond_A": 2.127, "bader_charge_e": 2.69}, "O": {"coordination": 3.0, "bond_A": 2.107, "bader_charge_e": -1.34}}, "mean_anion_shifts_from_fluorite_A": {"tetragonal_along_a": 0.335, "polar_along_c": -0.085, "antipolar_along_c": -0.107}}, "gap_eV": {"r²SCAN+rVV10": 4.21, "HSE06": 5.32}}}, "with the layers changing roles": {"motion": "The spacer layers turn polar as the polar ones turn into spacers. Halfway is the Pbcn structure, or the tetragonal one where the antipolar shift vanishes.", "barrier_meV_per_formula_unit": {"r²SCAN+rVV10": 21.7, "r²SCAN": 20.9, "PBEsol": 23.1, "LDA": 21.0, "HSE06": 22.2}, "polarisation_uC_per_cm2": {"r²SCAN+rVV10": 44.3, "r²SCAN": 41.8, "PBEsol": 45.7, "LDA": 48.4}, "steepest_slope_as_a_field_there_and_back_MV_per_cm": {"r²SCAN+rVV10": [7.4], "r²SCAN": [6.0, 6.9], "PBEsol": [6.7, 7.0], "LDA": [6.7, 6.7]}, "reversed_state's_energy_meV_per_formula_unit": {"r²SCAN+rVV10": -2.7, "r²SCAN": -2.5, "PBEsol": -2.3, "LDA": -2.3}, "antipolar_shift_near_halfway_A": {"r²SCAN+rVV10": 0.04, "r²SCAN": 0.04, "PBEsol": 0.04, "LDA": 0.04}, "r²SCAN+rVV10": {"anions'_mean_travel_against_the_cations_A": 0.481, "effective_charge_of_an_anion_over_that_travel_e": -1.94, "images": {"charge_switched_uC_per_cm2": [0.0, 5.2, 10.6, 16.3, 24.9, 29.4, 37.3, 46.5, 55.9, 61.8, 65.1, 73.5, 79.3, 83.2, 88.7], "energy_meV_per_formula_unit": [0.0, 3.2, 10.3, 17.4, 21.8, 21.1, 17.2, 13.8, 15.9, 18.3, 18.7, 13.8, 6.2, 0.5, -2.7], "largest_force_left_eV_per_A": 0.07}}, "top": {"r²SCAN+rVV10": {"a_b_c_A": [5.264, 5.067, 5.072], "volume_per_cation_site_A3": 33.81, "by_element": {"Ge": {"coordination": 5.5, "bond_A": 1.916, "bader_charge_e": 2.51}, "Zr": {"coordination": 6.2, "bond_A": 2.126, "bader_charge_e": 2.69}, "O": {"coordination": 3.0, "bond_A": 2.107, "bader_charge_e": -1.34}}, "mean_anion_shifts_from_fluorite_A": {"tetragonal_along_a": 0.339, "polar_along_c": 0.098, "antipolar_along_c": 0.121}}, "gap_eV": {"r²SCAN+rVV10": 4.24, "HSE06": 5.36}}}, "across the cation planes": {"motion": "The threefold oxygens go on through a plane of cations, by the Pbcm structure. That moves charge the opposite way to the other two routes.", "barrier_meV_per_formula_unit": {"r²SCAN+rVV10": 130.8, "r²SCAN": 147.6, "PBEsol": 132.4, "LDA": 124.2, "HSE06": 169.4}, "polarisation_uC_per_cm2": {"r²SCAN+rVV10": 76.3, "r²SCAN": 78.3, "PBEsol": 75.5, "LDA": 74.6}, "steepest_slope_as_a_field_there_and_back_MV_per_cm": {"r²SCAN+rVV10": [15.5, 15.6], "r²SCAN": [16.3, 16.4], "PBEsol": [14.4, 14.3], "LDA": [14.6, 14.5]}, "reversed_state's_energy_meV_per_formula_unit": {"r²SCAN+rVV10": 0.0, "r²SCAN": 0.0, "PBEsol": 0.0, "LDA": 0.0}, "r²SCAN+rVV10": {"anions'_mean_travel_against_the_cations_A": 0.791, "effective_charge_of_an_anion_over_that_travel_e": -2.04, "images": {"charge_switched_uC_per_cm2": [0.0, 8.1, 20.5, 36.0, 55.0, 76.3, 97.7, 116.7, 132.2, 144.5, 152.7], "energy_meV_per_formula_unit": [0.0, 7.3, 40.1, 75.7, 112.0, 130.8, 111.8, 75.5, 39.8, 7.2, 0.0], "largest_force_left_eV_per_A": 0.04}}, "top": {"r²SCAN+rVV10": {"a_b_c_A": [5.269, 4.976, 4.984], "volume_per_cation_site_A3": 32.67, "by_element": {"Ge": {"coordination": 5.8, "bond_A": 1.945, "bader_charge_e": 2.49}, "Zr": {"coordination": 6.2, "bond_A": 2.13, "bader_charge_e": 2.67}, "O": {"coordination": 3.0, "bond_A": 2.1, "bader_charge_e": -1.33}}, "mean_anion_shifts_from_fluorite_A": {"tetragonal_along_a": 0.367, "polar_along_c": 0.623, "antipolar_along_c": 0.623}}, "gap_eV": {"r²SCAN+rVV10": 4.13, "HSE06": 5.23}}}}, "easiest_uniform_route": {"r²SCAN+rVV10": "with the layers changing roles", "r²SCAN": "with the layers changing roles", "PBEsol": "with the layers changing roles", "LDA": "with the layers changing roles", "HSE06": "with the layers changing roles"}, "lowest_free_path_found": {"search": "PET-MAD relaxed 14 paths, towards 3 reversed states. The one that was kept, by its r²SCAN+rVV10 top, began as the route with the layers changing roles, taken as a moving front. It has 2 high summits in PET-MAD, of which r²SCAN+rVV10 refined 1.", "barrier_meV_per_formula_unit": {"r²SCAN+rVV10": 15.6, "r²SCAN": 15.2, "PBEsol": 17.5, "LDA": 15.4, "HSE06": 15.2}, "r²SCAN+rVV10": {"barrier_eV_per_cell": 0.5, "barrier_over_the_lowest_uniform_one": 0.72, "rows_of_oxygen_at_the_top": {"under a fifth of the way": 7, "on their way": 8, "over four fifths of the way": 1}}, "top": {"r²SCAN+rVV10": {"a_b_c_A": [5.264, 5.063, 5.078], "volume_per_cation_site_A3": 33.83, "by_element": {"Ge": {"coordination": 5.4, "bond_A": 1.9, "bader_charge_e": 2.52}, "Zr": {"coordination": 6.2, "bond_A": 2.128, "bader_charge_e": 2.69}, "O": {"coordination": 3.0, "bond_A": 2.106, "bader_charge_e": -1.34}}, "mean_anion_shifts_from_fluorite_A": {"tetragonal_along_a": 0.342, "polar_along_c": 0.101, "antipolar_along_c": 0.133}}, "gap_eV": {"r²SCAN+rVV10": 4.27, "HSE06": 5.38}}}, "changes": {"from": "ZrO2 with Ge on 6.25% of the cation sites, stress-free", "the barrier to uniform reversal by the tetragonal structure, in meV per formula unit": {"methods_agree_on_the_sign": "yes", "note": "The other case's record lists a doubt on this."}, "the barrier to uniform reversal with the layers changing roles, in meV per formula unit": {"r²SCAN+rVV10": 7.3, "PBEsol": 6.7, "HSE06": 7.1, "methods_agree_on_the_sign": "yes among these, but there is no value in r²SCAN", "note": "The other case's record lists a doubt on this."}, "the barrier to uniform reversal across the cation planes, in meV per formula unit": {"r²SCAN+rVV10": -12.5, "r²SCAN": -13.2, "PBEsol": -10.8, "LDA": -10.7, "HSE06": -14.2, "methods_agree_on_the_sign": "yes"}, "the barrier on the lowest free path found, in meV per formula unit": {"r²SCAN+rVV10": 10.8, "r²SCAN": 10.6, "PBEsol": 9.8, "LDA": 9.9, "HSE06": 10.5, "methods_agree_on_the_sign": "yes", "note": "The other case's record lists a doubt on this."}, "the polarisation that reverses by the tetragonal structure, in μC/cm²": {"r²SCAN+rVV10": 0.4, "r²SCAN": 0.5, "PBEsol": 0.0, "LDA": 0.2, "methods_agree_on_the_sign": "too close to tell"}, "the polarisation that reverses across the cation planes, in μC/cm²": {"r²SCAN+rVV10": -0.7, "r²SCAN": -0.7, "PBEsol": -0.3, "LDA": -0.6, "methods_agree_on_the_sign": "too close to tell"}}, "r²SCAN+rVV10_structure_at_the_top_with_the_layers_changing_roles": {"cell_A": [[10.527, 0.0, 0.0], [0.0, 10.133, 0.0], [0.0, 0.0, 10.143]], "fractional_positions": {"Ge": "0.0274 0.0012 0.0211; 0.9740 0.2433 0.2573", "Zr": "0.0091 0.0119 0.4964; 0.9874 0.2459 0.7603; 0.0125 0.4879 0.0174; 0.0056 0.5051 0.5118; 0.9881 0.7387 0.2559; 0.9967 0.7614 0.7734; 0.2520 0.9998 0.2597; 0.2341 0.0036 0.7548; 0.2563 0.2425 0.0141; 0.2578 0.2515 0.5075; 0.2503 0.4980 0.2664; 0.2359 0.5029 0.7585; 0.2533 0.7396 0.0096; 0.2555 0.7479 0.5082; 0.5056 0.0025 0.0053; 0.5058 0.0046 0.5082; 0.4980 0.2472 0.2592; 0.4888 0.2492 0.7556; 0.5077 0.5033 0.0037; 0.5105 0.5061 0.5107; 0.4930 0.7426 0.2565; 0.4896 0.7487 0.7570; 0.7444 0.9950 0.2584; 0.7413 0.0096 0.7569; 0.7506 0.2500 0.0057; 0.7598 0.2463 0.5052; 0.7449 0.5008 0.2575; 0.7500 0.5096 0.7606; 0.7496 0.7537 0.0094; 0.7623 0.7481 0.5135", "O": "0.1662 0.0909 0.1079; 0.0963 0.1476 0.3600; 0.1424 0.1406 0.6313; 0.0833 0.1134 0.8851; 0.0854 0.3476 0.1574; 0.1703 0.4053 0.4207; 0.0834 0.3937 0.6606; 0.1577 0.3749 0.9032; 0.1471 0.6120 0.1370; 0.1041 0.6427 0.3889; 0.1474 0.6395 0.6394; 0.0993 0.6217 0.8895; 0.0817 0.8717 0.1410; 0.1655 0.9026 0.4118; 0.0804 0.8984 0.6529; 0.1621 0.8704 0.8923; 0.4049 0.1158 0.1377; 0.3535 0.1227 0.3839; 0.3927 0.1201 0.6323; 0.3454 0.1135 0.8837; 0.3378 0.3562 0.1592; 0.4151 0.3664 0.4031; 0.3368 0.3641 0.6557; 0.4115 0.3566 0.9095; 0.3979 0.6118 0.1353; 0.3559 0.6219 0.3837; 0.3954 0.6207 0.6320; 0.3513 0.6122 0.8847; 0.3340 0.8520 0.1575; 0.4122 0.8660 0.4004; 0.3350 0.8645 0.6543; 0.4124 0.8548 0.9106; 0.6553 0.1257 0.1323; 0.6053 0.1308 0.3834; 0.6441 0.1385 0.6324; 0.5949 0.1367 0.8852; 0.5930 0.3843 0.1508; 0.6646 0.3875 0.4045; 0.5871 0.3947 0.6596; 0.6622 0.3959 0.9056; 0.6467 0.6289 0.1334; 0.6066 0.6314 0.3832; 0.6481 0.6361 0.6349; 0.6012 0.6368 0.8838; 0.5866 0.8850 0.1532; 0.6642 0.8900 0.4105; 0.5833 0.8943 0.6587; 0.6628 0.8958 0.9053; 0.9204 0.1060 0.1256; 0.8558 0.1255 0.3693; 0.8945 0.1209 0.6243; 0.8365 0.1457 0.8651; 0.8405 0.3416 0.1640; 0.9247 0.3577 0.3946; 0.8391 0.3708 0.6435; 0.9043 0.3794 0.8969; 0.8967 0.5982 0.1411; 0.8542 0.6148 0.3906; 0.9013 0.6244 0.6416; 0.8507 0.6409 0.8849; 0.8303 0.8436 0.1657; 0.9135 0.8663 0.4009; 0.8354 0.8628 0.6626; 0.9205 0.8939 0.9198"}}, "run_times": ["tighter r²SCAN+rVV10 relaxations of the phases in our DFT code, 4 runs (96 atoms): 39 to 105 s each on 8 vCPUs (AMD EPYC, Intel Xeon).", "one route's r²SCAN+rVV10 relaxations and elastic bands in our DFT code, with starts and steps from PET-MAD, 4 runs (96 atoms): 722 to 989 s each on 8 vCPUs (AMD EPYC, AMD EPYC 9755).", "a search for paths with PET-MAD, and its r²SCAN+rVV10 saddles in our DFT code, 2 runs (96 atoms): 735 to 1,058 s each on 16 vCPUs (AMD EPYC).", "r²SCAN+rVV10 single points in our DFT code, with a search for lower electronic states and Bader charges (96 atoms): 2,201 s on 8 vCPUs (Intel Xeon).", "the phases, bands and saddle relaxed again in r²SCAN, in our DFT code, with steps from PET-MAD (96 atoms): 2,256 s on 8 vCPUs (Intel Xeon).", "tighter r²SCAN relaxations of the phases in our DFT code (96 atoms): 282 s on 8 vCPUs (AMD EPYC 9755).", "r²SCAN single points in our DFT code, with a search for lower electronic states (96 atoms): 1,023 s on 8 vCPUs (AMD EPYC 9755).", "the phases, bands and saddle relaxed again in PBEsol, in our DFT code, with steps from PET-MAD (96 atoms): 1,674 s on 8 vCPUs (Intel Xeon).", "tighter PBEsol relaxations of the phases in our DFT code (96 atoms): 183 s on 8 vCPUs (AMD EPYC 9755).", "PBEsol single points in our DFT code, with a search for lower electronic states (96 atoms): 220 s on 8 vCPUs (AMD EPYC 9755).", "the phases, bands and saddle relaxed again in LDA, in our DFT code, with steps from PET-MAD (96 atoms): 1,546 s on 8 vCPUs (Intel Xeon).", "tighter LDA relaxations of the phases in our DFT code (96 atoms): 169 s on 8 vCPUs (AMD EPYC 9755).", "LDA single points in our DFT code, with a search for lower electronic states (96 atoms): 207 s on 8 vCPUs (AMD EPYC 9755).", "HSE06 single points in our DFT code, with a search for lower electronic states, 2 runs (96 atoms): 44 to 52 s each on one H100.", "r²SCAN+rVV10 single points in our DFT code, with a search for lower electronic states and Berry phases (96 atoms): 1,726 s on 8 vCPUs (AMD EPYC).", "r²SCAN single points in our DFT code, with a search for lower electronic states and Berry phases (96 atoms): 2,694 s on 8 vCPUs (AMD EPYC 9755).", "PBEsol single points in our DFT code, with a search for lower electronic states and Berry phases (96 atoms): 509 s on 8 vCPUs (AMD EPYC 9755).", "LDA single points in our DFT code, with a search for lower electronic states and Berry phases (96 atoms): 569 s on 8 vCPUs (AMD EPYC 9755)."]}